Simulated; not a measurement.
{"formula": "SrRh2Sb2", "space_group": "P4/nmm", "property": "Mössbauer parameters", "of": {"nucleus": "121Sb"}, "method": {"name": "r²SCAN", "program": "dft", "known_error": "In our tests its isomer shifts missed 16 measured ones by 0.5 mm/s on average, and its quadrupole couplings missed 83 measured ones of various elements, three of them Sb's, by 10% in the median."}, "notes": ["The parameters are for atoms at rest. Velocities are for the γ ray of 37.13 keV. The coupling is eQVzz, for the ground level's tabulated quadrupole moment Q of −543 mb (Stone, IAEA, INDC(NDS)-0833, 2021). A site's number counts its element's sites in the structure's order.", "The hyperfine field rests on the calculated magnetic order, leaves out its orbital and dipolar parts, and isn't given as a value. At Sb in Pd₂MnSb it was 15% too large (Phys. Rev. C 13, OSTI 7362589).", "The isomer shift is against InSb, from the density at the nucleus by a straight line that is fitted to the measured shifts of 16 sites. In our tests that line put InSb itself at +0.47 mm/s, and not at zero. How well it ranks similar crystals hasn't been tested.", "Spin–orbit coupling is left out, which can move the gradients at and beside Sb. In our tests it moved some heavy elements' by next to nothing, and Bi's in Bi₂Se₃ by over half.", "The gradients are those of the magnetic state, whose order, uneven filling of the orbitals or slight distortion can give a site a gradient or an asymmetry that the structure's symmetry forbids."], "caution": "The crystal's structure or ground state is in some doubt; see the notes after the results.", "structure": {"origin_choice": 2, "cell": {"a": 4.579, "c": 10.55}, "sites": [["Sr", "2c", 0.25, 0.25, 0.2489], ["Rh", "2a", 0.75, 0.25, 0], ["Rh", "2c", 0.25, 0.25, 0.6225], ["Sb", "2b", 0.75, 0.25, 0.5], ["Sb", "2c", 0.25, 0.25, 0.8724]], "relaxed_in": "r²SCAN", "starting_structure": "a calculated one, made by putting other elements into a structure from the Materials Project or the Crystallography Open Database and relaxing it with the learned potential PET-OMat"}, "values": {"sites": {"Sb1": {"isomer_shift_mm_per_s": 1.31, "quadrupole_coupling_mm_per_s": 8.32, "Vzz_1e21_V_per_m2": -19.0, "asymmetry": 0, "Vzz_axis": "along c", "contact_hyperfine_field_T": null}, "Sb2": {"isomer_shift_mm_per_s": 1.74, "quadrupole_coupling_mm_per_s": 1.44, "Vzz_1e21_V_per_m2": -3.28, "asymmetry": 0, "Vzz_axis": "along c (towards a neighbouring Rh)", "contact_hyperfine_field_T": null}}, "mean_isomer_shift_mm_per_s": 1.53}, "ground_state": {"method": "r²SCAN", "program": "dft", "energy_above_hull_meV_per_atom": 0, "magnetic_order": "antiferromagnetic", "kind_of_order_is_decided_in_this_method": false}, "notes_on_the_results": {"notes": ["At Sb1 the calculation gives a contact hyperfine field of zero.", "At Sb2 the calculation gives a contact hyperfine field of size 5.0 T.", "By Löwdin's projections, Sb1's valence shell holds 1.50 s and 3.32 p electrons, of which the p orbital along the axis of Vzz holds 1.26 electrons, and the two across it 1.03 each on average; Sb2's valence shell holds 1.48 s and 3.40 p electrons, of which the p orbital along the axis of Vzz holds 1.13 electrons, and the two across it 1.13 each on average. These counts move charge from anions to cations, so they compare only between sites with like neighbours, and to about 0.03 electron. In our tests such counts followed large changes of a gradient, but not always those of about 10%. In a few test crystals an s electron was worth about −19 mm/s of shift, and a p electron +1.", "The remaining notes are on the crystal's structure and ground state.", "The magnetic order is undecided, since the lowest states are too close to rank with confidence. DFT often gives a metal weak moments that the real one lacks, so this one's may not be real.", "The ground state leaves out spin–orbit coupling, which is strong on Rh, and can change or remove the moments, and with them the order and any gap."]}, "run_times": {"this_property": ["r²SCAN single point with electric field gradients, 2 runs (20 atoms, spin-polarised): 41 s (256 k-points) and 75 s (400 k-points) on 16 vCPUs (AMD EPYC).", "r²SCAN single point (20 atoms, 256 k-points, spin-polarised): 59 s on 16 vCPUs (AMD EPYC).", "Together these used 47 vCPU-minutes."]}}